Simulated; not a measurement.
{"formula": "SiO2", "space_group": "P6_3/mmc", "property": "lattice thermal conductivity", "of": {"temperature_K": 300}, "method": {"name": "harmonic phonons by finite displacements in r²SCAN", "program": "Our DFT code for the forces and phonopy 4.13 for the interpolation, with our own scripts for the force constants and sums", "known_error": "In our tests of r²SCAN, 11 of 136 crystals with a measured structure had an imaginary mode, and in 7 crystals whose lowest mode was at 20i to 73i cm⁻¹, VASP's lay within 9 cm⁻¹ of it."}, "notes": ["The remaining notes are on the crystal's structure and ground state.", "The gap in r²SCAN is typically 20 to 30% too narrow, by our tests."], "caution": "Some of these results are doubtful; see the notes after them.", "values": {"conductivity_W_per_m_K": null}, "structure": {"cell": {"a": 5.234, "c": 8.541}, "sites": [["Si", "4f", "1/3", "2/3", 0.0624], ["O", "2c", "1/3", "2/3", 0.25], ["O", "6g", 0.5, 0, 0]], "relaxed_in": "r²SCAN", "starting_structure": "a calculated one from the Materials Project"}, "ground_state": {"method": "r²SCAN", "program": "our DFT code", "energy_above_hull_meV_per_atom": 24, "magnetic_order": "none"}, "notes_on_the_results": {"notes": ["No conductivity was calculated, since the Boltzmann equation needs every phonon to be real.", "There are imaginary modes at 4 of the 4 wavevectors that were calculated. The lowest calculated mode is 87i cm⁻¹ at Γ. It has 100% of its kinetic energy on O, and moves the atoms mostly perpendicular to c. O moves furthest. So the crystal would distort at 0 K, unless zero-point motion prevents it. Heat can make such a structure stable, which harmonic phonons can't show.", "The remaining notes are on the crystal's structure and ground state.", "The crystal lies 24 meV per atom above another structure of this formula, a measured one (COD 9005017) in space group P3_221."]}, "run_times": {"this_property": ["Our DFT code, r²SCAN single point (12 atoms, 144 k-points): 8 s on 4 vCPUs (AMD EPYC).", "Our DFT code, r²SCAN single point, 23 runs: from 6 s (12 atoms, 144 k-points) to 14 s (24 atoms, 72 k-points) on 16 vCPUs (AMD EPYC), summing to 4.0 min.", "Our DFT code, r²SCAN DFPT permittivity and Born charges with their ground state (12 atoms, 75 k-points, further k-points of its own for the field's response): 8 s on 16 vCPUs (AMD EPYC).", "phonopy, phonon spectrum and thermal properties from given force constants (12 atoms): 3 s on 4 vCPUs (AMD EPYC).", "phonopy, phonon density of states from given force constants (12 atoms): 2 s on 4 vCPUs (AMD EPYC).", "Together these used 66 vCPU-minutes."]}}